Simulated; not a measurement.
{"formula": "Sr2CaPd6PtB2", "space_group": "R-3m", "property": "electric field gradients and quadrupole couplings", "method": {"name": "r²SCAN", "program": "our DFT code", "known_error": "These runs use's own PAW data, which differ from the ground state's."}, "notes": ["The gradients are for atoms at rest. Vzz is the tensor's principal value of largest size. A coupling is the size of eQVzz/h, for the isotope's tabulated quadrupole moment Q (Stone, IAEA, INDC(NDS)-0833, 2021).", "Spin–orbit coupling is left out, which can move the gradients at and beside Pt. In our tests it moved some heavy elements' by next to nothing, and Bi's in Bi₂Se₃ by over half.", "We haven't compared a gradient at Pt with measurement, so the known error doesn't cover it."], "caution": "Some of these results are doubtful; see the notes after them.", "values": {"sites": {"Sr": {"Vzz_1e21_V_per_m2": -1.13, "asymmetry": 0.0, "isotope": "87Sr", "quadrupole_coupling_size_MHz": 8.32, "highest_NQR_line_MHz": 1.39}, "Ca": {"Vzz_1e21_V_per_m2": 3.94, "asymmetry": 0.0, "isotope": "43Ca", "quadrupole_coupling_size_MHz": 3.88, "highest_NQR_line_MHz": 0.832}, "Pd": {"Vzz_1e21_V_per_m2": -8.96, "asymmetry": 0.71, "isotope": "105Pd", "quadrupole_coupling_size_MHz": 143, "highest_NQR_line_MHz": 39.6}, "Pt": {"Vzz_1e21_V_per_m2": -31.8, "asymmetry": 0.0, "Vzz_axis": "along c"}, "B": {"Vzz_1e21_V_per_m2": -0.47, "asymmetry": 0.0, "isotope": "11B", "quadrupole_coupling_size_MHz": 0.46, "highest_NQR_line_MHz": 0.23}}}, "structure": {"cell": {"a": 5.548, "c": 23.204}, "sites": [["Sr", "6c", 0, 0, 0.1437], ["Ca", "3a", 0, 0, 0], ["Pd", "18h", 0.1647, 0.8353, 0.3959], ["Pt", "3b", 0, 0, 0.5], ["B", "6c", 0, 0, 0.3309]], "relaxed_in": "r²SCAN", "starting_structure": "a calculated one from the Open Quantum Materials Database"}, "ground_state": {"method": "r²SCAN", "program": "our DFT code", "energy_above_hull_meV_per_atom": 19, "magnetic_order": "none"}, "notes_on_the_results": {"notes": ["By Löwdin's projections in our DFT code, Pt's d orbitals hold 9.13 electrons, and dxy + dx²−y² − (dxz + dyz)/2 − dz² is +0.09, with z along the axis of Vzz. These counts move charge from anions to cations, so they compare only between sites with like neighbours, and to about 0.03 electron. A positive imbalance makes Vzz more positive, but uneven p orbitals, which aren't counted, often outweigh it.", "The gradient at Pd and Pt is what is left of large parts that cancel. In our repeats of gradients over 0.3 × 10²¹ V/m² that passed our other checks, our DFT code's and VASP's sizes differed by over a quarter at 3 of 36 sites of Pd.", "At Sr, Ca, Pd and B, a coarser mesh of k-points may change the gradient by up to a quarter, or by 0.04 × 10²¹ V/m² where it is small."]}, "run_times": {"this_property": ["Our DFT code, r²SCAN single point with electric field gradients (12 atoms, 1,323 k-points): 96 s on 4 vCPUs (Intel Xeon).", "Our DFT code, r²SCAN single point with electric field gradients on a coarser k-mesh as a check (12 atoms, 500 k-points): 49 s on 4 vCPUs (Intel Xeon).", "Our DFT code, r²SCAN single point (12 atoms, 500 k-points): 25 s on 4 vCPUs (AMD EPYC).", "Together these used 11 vCPU-minutes."]}}